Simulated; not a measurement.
{"formula": "NH4AgMoS4", "space_group": "I-4", "property": "electronic permittivity and Born charges", "method": {"name": "HSE06 perturbation theory, with the ions held, on the structure from r²SCAN+rVV10", "program": "dft", "known_error": "In our tests of HSE06 on 19 crystals without moments, the electronic permittivity was typically 2% from the measured one, and at worst 35% too low, but no tested crystal was molecular or hydrogen-bonded."}, "notes": ["The indices and the reflectance, at normal incidence, hold well below the gap and above the vibrations, and the polarisability is by Clausius and Mossotti's relation. A single permittivity is a mean over directions, and the single index and the reflectance follow from the mean electronic permittivity. The principal indices are listed lowest first, and the birefringence is their spread.", "Tensors have x along a and y in the plane of a and b, and a Born tensor is that of the atom at its site's listed position, with a row for each direction of the field.", "The remaining notes are on the crystal's structure and ground state.", "r²SCAN+rVV10 puts Cu's and Ag's filled d levels too high, so such a compound's gap is typically 0.6 to 1.1 eV too narrow, and can close."], "caution": "Some of these results are doubtful; see the notes after them.", "structure": {"cell": {"a": 7.889, "c": 5.778}, "sites": [["Ag", "2a", 0, 0, 0], ["Mo", "2b", 0, 0, 0.5], ["N", "2c", 0, 0.5, 0.25], ["H", "8g", 0.0444, 0.4022, 0.3506], ["S", "8g", 0.121, 0.7976, 0.7069]], "relaxed_in": "r²SCAN+rVV10", "starting_structure": "a calculated one from the Materials Project"}, "values": {"electronic_permittivity": 5.21, "refractive_index": 2.28, "principal_refractive_indices": [2.198, 2.198, 2.444], "birefringence": 0.246, "reflectance_below_the_gap": 0.153, "electronic_polarisability_Å3_per_formula_unit": 25.1, "electronic_permittivity_tensor": [[4.83, 0, 0], [0, 4.83, 0], [0, 0, 5.97]], "born_charges_e": [{"site": "Ag", "mean": 0.31, "tensor": [[0.43, -0.02, 0], [0.02, 0.43, 0], [0, 0, 0.06]]}, {"site": "Mo", "mean": 3.05, "tensor": [[2.69, 0.04, 0], [-0.04, 2.69, 0], [0, 0, 3.78]]}, {"site": "N", "mean": -0.7, "tensor": [[-0.89, -0.16, 0], [0.16, -0.89, 0], [0, 0, -0.34]]}, {"site": "H", "mean": 0.52, "tensor": [[0.33, -0.02, 0.08], [-0.14, 0.86, -0.19], [0.11, -0.21, 0.35]]}, {"site": "S", "mean": -1.18, "tensor": [[-0.84, 0.68, -0.35], [0.73, -1.48, 0.72], [-0.71, 1.06, -1.22]]}]}, "ground_state": {"method": "r²SCAN+rVV10", "program": "dft", "energy_above_hull_meV_per_atom": 56, "magnetic_order": "none"}, "notes_on_the_results": {"notes": ["Where the gap without exact exchange is narrow or closed, as it is here, HSE06's electronic permittivity can be far off.", "The structure's stability wasn't tested in HSE06. In r²SCAN+rVV10 a vibration at Γ is imaginary, at 165i cm⁻¹."]}, "run_times": {"this_property": ["HSE06 single point (11 atoms, 3×3×3 k-mesh): 7 s on 16 vCPUs (Intel Xeon).", "HSE06 DFPT permittivity and Born charges with their ground state (11 atoms, 3×3×3 k-mesh, further k-points of its own for the field's response): 40 s on 16 vCPUs (Intel Xeon).", "Together these used 13 vCPU-minutes."]}}